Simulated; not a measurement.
{"formula": "Nb4Ni2N", "space_group": "Fd-3m", "property": "phonon spectrum", "method": {"name": "harmonic phonons by finite displacements in r²SCAN", "program": "The DFT code for the forces and phonopy 4.13 for the interpolation, with our own scripts for the force constants and sums", "known_error": "In our tests on crystals that r²SCAN makes metals without moments, the entropy at 298 K was typically 2% from the measured one and at worst 13% too low (13 crystals), the highest optical frequency at Γ, without any longitudinal shift, typically 4% and at worst 14% (14), and the zone's boundary wasn't tested."}, "notes": ["The force constants are from frozen waves at 3 distinct wavevectors, on a superlattice that is at least 16 Å across.", "The electrons are smeared by 0.15 eV, which weakens any anomaly that comes from the Fermi surface.", "The sums over the modes are given whether or not the crystal survives to each temperature, and leave out anharmonicity, thermal expansion and the electrons' part.", "The k-points can move a metal's low modes far: in our tests a denser mesh raised one by half in one metal, and made a large imaginary one real in another.", "An instability that the Fermi surface causes between the calculated wavevectors could be missed, as could a weak one to a uniform strain.", "The Debye temperature is that of a Debye spectrum with the same mean frequency, and can lie far from the usual one, which rests on the sound waves.", "The dispersion's lines are in the reciprocal axes of the conventional cell, and run from Γ up to the wave that doubles the primitive cell. A point with * is interpolated, which is least sure for the lowest branches, and can make a real mode imaginary."], "values": {"has_imaginary_modes": false, "highest_frequency_cm-1": 588, "optical_frequencies_at_gamma_cm-1": [101, 101, 117, 117, 124, 124, 124, 124, 124, 124, 135, 135, 135, 144, 144, 153, 153, 153, 158, 158, 158, 162, 162, 162, 165, 165, 165, 185, 185, 185, 187, 187, 187, 190, 203, 207, 207, 207, 209, 209, 209, 214, 214, 214, 219, 219, 219, 220, 220, 220, 220, 220, 220, 237, 237, 237, 238, 241, 241, 241, 244, 244, 261, 261, 261, 289, 289, 289, 289, 546, 546, 546, 562, 562, 562, 578, 578, 578, 578, 588, 588], "frequencies_at_zone_boundary_cm-1": {"L": [81, 81, 81, 81, 111, 111, 113, 113, 120, 124, 124, 128, 132, 137, 137, 139, 140, 140, 144, 151, 154, 154, 166, 166, 168, 168, 170, 170, 173, 176, 180, 180, 180, 184, 184, 192, 194, 196, 197, 200, 201, 201, 202, 203, 203, 206, 213, 213, 218, 218, 222, 222, 226, 229, 230, 230, 232, 232, 233, 237, 238, 238, 240, 243, 243, 263, 270, 270, 286, 288, 288, 291, 547, 558, 558, 564, 564, 568, 568, 569, 569, 576, 585, 585], "X": [87, 87, 96, 96, 108, 108, 116, 116, 121, 121, 128, 128, 129, 129, 135, 135, 149, 149, 155, 155, 161, 161, 162, 162, 164, 164, 169, 169, 174, 174, 183, 183, 183, 183, 187, 187, 189, 189, 195, 195, 198, 198, 201, 201, 209, 209, 211, 211, 214, 214, 220, 220, 227, 227, 232, 232, 234, 234, 238, 238, 239, 239, 240, 240, 241, 241, 278, 278, 286, 286, 289, 289, 552, 552, 565, 565, 567, 567, 568, 568, 568, 568, 583, 583]}, "dispersion_cm-1": {"(ζ, 0, 0)": {"ζ = 0": [0, 0, 0, 101, 101, 117, 117, 124, 124, 124, 124, 124, 124, 135, 135, 135, 144, 144, 153, 153, 153, 158, 158, 158, 162, 162, 162, 165, 165, 165, 185, 185, 185, 187, 187, 187, 190, 203, 207, 207, 207, 209, 209, 209, 214, 214, 214, 219, 219, 219, 220, 220, 220, 220, 220, 220, 237, 237, 237, 238, 241, 241, 241, 244, 244, 261, 261, 261, 289, 289, 289, 289, 546, 546, 546, 562, 562, 562, 578, 578, 578, 578, 588, 588], "ζ = 1/2*": [50, 50, 90, 102, 107, 116, 116, 118, 118, 118, 121, 124, 125, 130, 130, 138, 140, 142, 149, 149, 161, 161, 161, 163, 165, 167, 168, 168, 172, 172, 183, 183, 186, 186, 187, 188, 193, 198, 198, 200, 205, 206, 206, 207, 207, 207, 212, 212, 214, 219, 221, 223, 223, 226, 226, 226, 228, 237, 237, 240, 240, 240, 240, 243, 244, 254, 270, 270, 288, 288, 289, 290, 549, 549, 553, 562, 562, 563, 574, 574, 575, 580, 581, 586], "ζ = 1": [87, 87, 96, 96, 108, 108, 116, 116, 121, 121, 128, 128, 129, 129, 135, 135, 149, 149, 155, 155, 161, 161, 162, 162, 164, 164, 169, 169, 174, 174, 183, 183, 183, 183, 187, 187, 189, 189, 195, 195, 198, 198, 201, 201, 209, 209, 211, 211, 214, 214, 220, 220, 227, 227, 232, 232, 234, 234, 238, 238, 239, 239, 240, 240, 241, 241, 278, 278, 286, 286, 289, 289, 552, 552, 565, 565, 567, 567, 568, 568, 568, 568, 583, 583]}, "(ζ, ζ, 0)": {"ζ = 0": [0, 0, 0, 101, 101, 117, 117, 124, 124, 124, 124, 124, 124, 135, 135, 135, 144, 144, 153, 153, 153, 158, 158, 158, 162, 162, 162, 165, 165, 165, 185, 185, 185, 187, 187, 187, 190, 203, 207, 207, 207, 209, 209, 209, 214, 214, 214, 219, 219, 219, 220, 220, 220, 220, 220, 220, 237, 237, 237, 238, 241, 241, 241, 244, 244, 261, 261, 261, 289, 289, 289, 289, 546, 546, 546, 562, 562, 562, 578, 578, 578, 578, 588, 588], "ζ = 1/2*": [69, 69, 100, 104, 105, 107, 113, 117, 118, 120, 122, 127, 127, 132, 133, 140, 141, 142, 144, 151, 158, 158, 163, 166, 168, 169, 172, 173, 173, 177, 179, 180, 181, 182, 185, 188, 193, 198, 199, 199, 199, 200, 202, 204, 206, 206, 212, 213, 215, 216, 219, 221, 228, 229, 229, 229, 230, 233, 237, 237, 239, 239, 240, 243, 243, 256, 270, 274, 286, 288, 288, 291, 549, 553, 559, 560, 562, 566, 567, 574, 575, 576, 582, 584], "ζ = 1": [87, 87, 96, 96, 108, 108, 116, 116, 121, 121, 128, 128, 129, 129, 135, 135, 149, 149, 155, 155, 161, 161, 162, 162, 164, 164, 169, 169, 174, 174, 183, 183, 183, 183, 187, 187, 189, 189, 195, 195, 198, 198, 201, 201, 209, 209, 211, 211, 214, 214, 220, 220, 227, 227, 232, 232, 234, 234, 238, 238, 239, 239, 240, 240, 241, 241, 278, 278, 286, 286, 289, 289, 552, 552, 565, 565, 567, 567, 568, 568, 568, 568, 583, 583]}, "(ζ, ζ, ζ)": {"ζ = 0": [0, 0, 0, 101, 101, 117, 117, 124, 124, 124, 124, 124, 124, 135, 135, 135, 144, 144, 153, 153, 153, 158, 158, 158, 162, 162, 162, 165, 165, 165, 185, 185, 185, 187, 187, 187, 190, 203, 207, 207, 207, 209, 209, 209, 214, 214, 214, 219, 219, 219, 220, 220, 220, 220, 220, 220, 237, 237, 237, 238, 241, 241, 241, 244, 244, 261, 261, 261, 289, 289, 289, 289, 546, 546, 546, 562, 562, 562, 578, 578, 578, 578, 588, 588], "ζ = 1/4*": [44, 44, 80, 102, 102, 113, 113, 117, 117, 122, 124, 124, 127, 136, 136, 139, 139, 139, 140, 153, 153, 161, 161, 164, 167, 167, 169, 169, 170, 172, 184, 184, 186, 186, 186, 189, 190, 200, 202, 202, 202, 203, 205, 205, 208, 212, 215, 215, 218, 218, 220, 220, 224, 225, 227, 227, 234, 234, 235, 239, 239, 239, 240, 244, 244, 262, 265, 265, 288, 289, 289, 290, 546, 551, 551, 561, 561, 564, 575, 576, 576, 577, 585, 585], "ζ = 1/2": [81, 81, 81, 81, 111, 111, 113, 113, 120, 124, 124, 128, 132, 137, 137, 139, 140, 140, 144, 151, 154, 154, 166, 166, 168, 168, 170, 170, 173, 176, 180, 180, 180, 184, 184, 192, 194, 196, 197, 200, 201, 201, 202, 203, 203, 206, 213, 213, 218, 218, 222, 222, 226, 229, 230, 230, 232, 232, 233, 237, 238, 238, 240, 243, 243, 263, 270, 270, 286, 288, 288, 291, 547, 558, 558, 564, 564, 568, 568, 569, 569, 576, 585, 585]}}, "density_of_states": {"bin_width_cm-1": 40, "percent_of_modes": [0, 1, 9, 14, 23, 26, 7, 5, 0, 0, 0, 0, 0, 3, 11]}, "mean_frequency_cm-1": 241, "mean_frequency_by_element_cm-1": {"Nb": 190, "Ni": 192, "N": 545}, "debye_temperature_of_the_mean_frequency_K": 463, "widest_gap_cm-1": 255, "branch_groups": [{"branches": 68, "range_cm-1": [0, 278], "kinetic_energy_percent": {"Nb": 66, "Ni": 33}}, {"branches": 4, "range_cm-1": [286, 291], "kinetic_energy_percent": {"Nb": 64, "Ni": 36}}, {"branches": 12, "range_cm-1": [546, 588], "kinetic_energy_percent": {"N": 94}}], "zero_point_energy_meV_per_atom": 44.9, "vibrational_free_energy_meV_per_atom": {"50 K": 45, "100 K": 43, "200 K": 30, "298 K": 7, "600 K": -103, "1000 K": -307}, "vibrational_entropy_J_per_K_mol_atoms": {"50 K": 1.4, "100 K": 6.9, "200 K": 18.0, "298 K": 26.3, "600 K": 42.5, "1000 K": 54.9}, "isochoric_heat_capacity_J_per_K_mol_atoms": {"50 K": 4.0, "100 K": 12.3, "200 K": 19.3, "298 K": 21.9, "600 K": 24.1, "1000 K": 24.6}, "isochoric_specific_heat_at_298_K_J_per_g_K": 0.304, "mean_on_site_force_constant_N_per_m": {"Nb": 226, "Ni": 136, "N": 252}, "rms_displacement_along_one_axis_at_298_K_Å": {"Nb": 0.059, "Ni": 0.07, "N": 0.062}, "rms_displacement_along_one_axis_at_0_K_Å": {"Nb": 0.033, "Ni": 0.041, "N": 0.049}}, "structure": {"origin_choice": 2, "cell": {"a": 11.586}, "sites": [["Nb", "16c", 0, 0, 0], ["Nb", "48f", 0.4423, 0.125, 0.125], ["Ni", "32e", 0.2042, 0.2042, 0.2042], ["N", "16d", 0.5, 0.5, 0.5]], "relaxed_in": "r²SCAN", "starting_structure": "a calculated one from the Materials Cloud three-dimensional crystals database, as copied in the data set Massive Atomic Diversity"}, "ground_state": {"method": "r²SCAN", "program": "dft", "energy_above_hull_meV_per_atom": 0, "magnetic_order": "none"}, "notes_on_the_results": {"notes": ["The zone's boundary is listed only where a wave doubles the cell. The softest mode there has 59% of its kinetic energy on Nb and 41% on Ni, and moves the atoms mostly across the wavevector. Nb moves furthest."]}, "run_times": {"this_property": ["r²SCAN single point (28 atoms, 6×6×6 k-mesh): 69 s on 4 vCPUs (Intel Xeon).", "r²SCAN single point, 25 runs: from 57 s (28 atoms, 6×6×6 k-mesh) to 6.1 min (56 atoms, 108 k-points) on 16 vCPUs, summing to 67 min.", "phonopy, phonon spectrum and thermal properties from given force constants (28 atoms): 2 s on 4 vCPUs (AMD EPYC).", "phonopy, phonon density of states from given force constants (28 atoms): 2 s on 4 vCPUs (AMD EPYC).", "phonopy, phonon dispersion from given force constants (28 atoms): 1 s on 4 vCPUs (AMD EPYC).", "Together these used 18 vCPU-hours."]}}